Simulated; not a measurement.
{"formula": "Ca2YRh4Sb3", "space_group": "P-4m2", "property": "electric field gradients and quadrupole couplings", "method": {"name": "r²SCAN", "program": "dft", "known_error": "In our tests on 74 crystals, 83 quadrupole couplings of various elements lay typically 10% from the measured ones, and within 25% four times in five, though small ones can be far off."}, "notes": ["The gradients are for atoms at rest. Vzz is the tensor's principal value of largest size. A coupling is the size of eQVzz/h, for the isotope's tabulated quadrupole moment Q (Stone, IAEA, INDC(NDS)-0833, 2021). A site's number counts its element's sites in the structure's order.", "Spin–orbit coupling is left out, which can move the gradients at and beside Sb. In our tests it moved some heavy elements' by next to nothing, and Bi's in Bi₂Se₃ by over half."], "caution": "Some of these results are doubtful; see the notes after them.", "structure": {"cell": {"a": 4.368, "c": 11.351}, "sites": [["Ca", "2g", 0, 0.5, 0.2685], ["Y", "1a", 0, 0, 0], ["Rh", "1c", 0.5, 0.5, 0.5], ["Rh", "1d", 0, 0, 0.5], ["Rh", "2g", 0, 0.5, 0.8533], ["Sb", "1b", 0.5, 0.5, 0], ["Sb", "2g", 0, 0.5, 0.6294]], "relaxed_in": "r²SCAN", "starting_structure": "a calculated one from the Alexandria database"}, "values": {"sites": {"Ca": {"Vzz_1e21_V_per_m2": 0.91, "asymmetry": 0.29, "isotope": "43Ca", "quadrupole_coupling_size_MHz": 0.903, "highest_NQR_line_MHz": 0.192}, "Y": {"Vzz_1e21_V_per_m2": 8.08, "asymmetry": 0.0}, "Rh1": {"Vzz_1e21_V_per_m2": -1.9, "asymmetry": 0.0}, "Rh2": {"Vzz_1e21_V_per_m2": 0.61, "asymmetry": 0.0}, "Rh3": {"Vzz_1e21_V_per_m2": 15.7, "asymmetry": 0.28}, "Sb1": {"Vzz_1e21_V_per_m2": 14.1, "asymmetry": 0.0, "Vzz_axis": "along c", "isotope": "121Sb", "quadrupole_coupling_size_MHz": 185, "highest_NQR_line_MHz": 55.4}, "Sb2": {"Vzz_1e21_V_per_m2": -10.5, "asymmetry": 0.44, "Vzz_axis": "along c (towards a neighbouring Rh)", "isotope": "121Sb", "quadrupole_coupling_size_MHz": 138, "highest_NQR_line_MHz": 39.9}}}, "ground_state": {"method": "r²SCAN", "program": "dft", "energy_above_hull_meV_per_atom": 66, "magnetic_order": "none"}, "notes_on_the_results": {"notes": ["By Löwdin's projections, Sb1's p orbital along the axis of Vzz holds 1.19 electrons, and the two across it 1.24 each on average; Sb2's p orbital along the axis of Vzz holds 1.19 electrons, and the two across it 1.17 each on average. These counts move charge from anions to cations, so they compare only between sites with like neighbours, and to about 0.03 electron. In our tests an imbalance of under 0.2 electron followed the gradient poorly.", "At Ca, Y, Rh1, Rh2 and Rh3, a coarser mesh of k-points may change the gradient by up to a quarter, or by 0.04 × 10²¹ V/m² where it is small."]}, "run_times": {"this_property": ["r²SCAN single point with electric field gradients (10 atoms, 1,690 k-points): 43 s on 16 vCPUs (Intel Xeon).", "r²SCAN single point with electric field gradients (10 atoms, 864 k-points): 1.7 min on 4 vCPUs (Intel Xeon).", "r²SCAN single point (10 atoms, 384 k-points): 63 s on 4 vCPUs (Intel Xeon).", "Together these used 22 vCPU-minutes."]}}